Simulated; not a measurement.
{"formula": "La2FeIn8", "space_group": "P4/mmm", "property": "magnetic ground state among collinear orders", "method": {"name": "r²SCAN", "program": "dft", "known_error": "On metals of V to Ni other than oxides and halides in our tests, it told rightly whether a magnet has a net moment or is an antiferromagnet in 82 of 96, made strong magnets' net moments 14% too large on average, and gave moments to 13 of 22 that have no magnetic order. Its competing phases and elements may have used any of our builds. Put on one zero, their energies agreed within 0.13 meV per atom in nine of ten, but about one magnetic run in fifty ended in another state."}, "notes": ["The moments are spins alone, and a site's is that within a sphere whose radius is about 0.4 of its atom's shortest bond.", "r²SCAN puts the magnetic metals Cr, Fe and Co too low in energy beside many of their compounds, so one that has been made can seem unstable, most of all where that element is among its competing phases.", "Plain r²SCAN's moments in the antiferromagnetic metals that we tested were about right where the measured ones are large, but 1 to 2 μB too high where those are about 2 μB or less. Plain r²SCAN also gives moments, small or large, to many metals that have no magnetic order."], "caution": "Some of these results are doubtful; see the notes after them.", "structure": {"cell": {"a": 4.737, "c": 12.446}, "sites": [["La", "2g", 0, 0, 0.3065], ["Fe", "1a", 0, 0, 0], ["In", "2e", 0, 0.5, 0.5], ["In", "2h", 0.5, 0.5, 0.3072], ["In", "4i", 0, 0.5, 0.1178]], "relaxed_in": "r²SCAN", "starting_structure": "a guess, made by putting other elements into a known structure and scaling its cell"}, "values": {"magnetic_order": "antiferromagnetic", "kind_of_order_is_decided_in_this_method": true, "net_moment_μB_per_formula_unit": 0.0, "site_moments_μB": {"Fe": [2.72, -2.72]}, "list_of_orders": [{"order": "the ground state's order (spins opposed in all of the Fe–Fe pairs at 4.74 Å and all at 12.45 Å)", "energy_meV_per_magnetic_atom": -105}, {"order": "spins opposed in all of the Fe–Fe pairs at 4.74 Å and none at 12.45 Å", "energy_meV_per_magnetic_atom": -81}, {"order": "spins opposed in half of the Fe–Fe pairs at 4.74 Å and all at 12.45 Å", "energy_meV_per_magnetic_atom": -54}, {"order": "spins opposed in half of the Fe–Fe pairs at 4.74 Å and none at 12.45 Å", "energy_meV_per_magnetic_atom": -42}, {"order": "parallel spins", "energy_meV_per_magnetic_atom": 0}]}, "ground_state": {"method": "r²SCAN", "program": "dft", "energy_above_hull_meV_per_atom": 30}, "notes_on_the_results": {"notes": ["By their coarse meshes of k-points, the list's energies can be several meV off.", "Spins are opposed in all of the Fe–Fe pairs at 4.74 Å and in none at 6.70 Å. The spins form alternating (111) layers, 3.2 Å apart.", "This is the lowest state found from seven collinear starts. The list's distances and energies, per Fe, are from rougher runs with fewer k-points, on the structure relaxed from parallel spins. With the two compared states relaxed and with the full k-points, this state lies 117 meV per Fe below parallel spins. The list leaves out further states, from +4.6 up."]}}